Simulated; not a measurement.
{"formula": "NiRh2F12", "space_group": "P-1", "property": "effective masses", "method": {"name": "r²SCAN+U+rVV10 without spin–orbit coupling or phonons, as the bare bands' conductivity masses, averaged over each edge's carriers at 300 K", "program": "The DFT code and BoltzTraP2 26.3.1"}, "notes": ["A carrier's mass is the harmonic mean over directions.", "The distance to the next band is the least at one k-point, among the states within 0.1 eV of the edge.", "The moments are held in their order, which a real crystal may have lost at 300 K. Another order, even of nearly the same energy, can halve or double a heavy mass.", "Values are capped at 50 mₑ. A heavier mass is only rough, and the interpolation's noise can make it far too light.", "These masses can depend strongly on the U, and with the same U two codes differed by a quarter in one of our tests. Real carriers in such a crystal may hop as small polarons, which are left out.", "The remaining notes are on the crystal's structure and ground state.", "r²SCAN+U+rVV10 can choose the wrong magnetic order, or give one to a crystal that really has none."], "caution": "Some of these results are doubtful; see the notes after them.", "values": {"electron_mass_mₑ": 38, "electron_masses_by_direction_mₑ": {"at 4° from b": 24, "at 8° from the normal to the bc plane": 45, "normal to the ab plane": "over 50"}, "electron_mass_within_layers_mₑ": 32, "electron_density_of_states_mass_mₑ": 25, "effective_density_of_conduction_states_at_300_K_per_cm3": 3.1e+21, "distance_to_the_next_conduction_band_of_its_spin_eV": 0.0, "hole_mass_mₑ": 31, "hole_masses_by_direction_mₑ": {"at 3° from b": 16, "at 8° from [10−1]": 42, "at 19° from the normal to the bc plane": "over 50"}, "hole_mass_within_layers_mₑ": 27, "hole_density_of_states_mass_mₑ": 19, "effective_density_of_valence_states_at_300_K_per_cm3": 2.1e+21, "distance_to_the_next_valence_band_of_its_spin_eV": 0.0}, "structure": {"cell": {"a": 4.853, "b": 5.304, "c": 8.313, "alpha": 74.29, "beta": 89.48, "gamma": 62.58}, "sites": [["Ni", "1a", 0, 0, 0], ["Rh", "2i", 0.2548, 0.5031, 0.7428], ["F", "2i", 0.0198, 0.2596, 0.1259], ["F", "2i", 0.0341, 0.2587, 0.4409], ["F", "2i", 0.0637, 0.2455, 0.7931], ["F", "2i", 0.4518, 0.7343, 0.7026], ["F", "2i", 0.4648, 0.7445, 0.0526], ["F", "2i", 0.4678, 0.7435, 0.3664]], "relaxed_in": "r²SCAN+U+rVV10 (U = 2.4 eV on Ni)", "starting_structure": "a guess, made by putting other elements into another crystal's structure, and relaxing or resizing it with learned potentials"}, "ground_state": {"method": "r²SCAN+U+rVV10", "program": "dft", "energy_above_hull_meV_per_atom": 0, "magnetic_order": "antiferromagnetic"}, "notes_on_the_results": {"notes": ["Electrons: 24.5 mₑ at 4° from b, 45.3 at 8° from the normal to the bc plane and 65 normal to the ab plane, with a harmonic mean of 38.4. Within the layers the mass runs from 24.5 mₑ at 4° from b to 45.3 at 9° from the normal to the bc plane, with a harmonic mean of 31.8. Their density-of-states mass, with all bands and valleys, is 24.9 mₑ. At the edge's own wavevector, the next band of its spin lies 0.04 eV higher. Among the states within 0.1 eV of the edge, that vertical distance falls to zero.", "Holes: 16.1 mₑ at 3° from b, 41.9 at 8° from [10−1] and 96 at 19° from the normal to the bc plane, with a harmonic mean of 31.2. Within the layers the mass runs from 16.1 mₑ along b to 76 at 8° from the normal to the bc plane, with a harmonic mean of 26.6, or 24.4 with the heavier counted as 50. Their density-of-states mass, with all bands and valleys, is 19.4 mₑ. At the edge's own wavevector, the next band of its spin lies 0.01 eV lower. Among the states within 0.1 eV of the edge, that vertical distance falls to zero.", "The gap of these bands, 0.37 eV, is well under HSE06's, 1.98, but HSE06 can overstate the gaps of such compounds, so either may be the nearer.", "The real crystal may be a metal, without these band edges.", "The magnetic cell is twice as large as the crystal's primitive cell. That folds the bands, so the next band can be the same one, brought from another wavevector.", "The remaining notes are on the crystal's structure and ground state.", "The crystal has moments on Rh, which has no U, and in our tests on such compounds the gap in r²SCAN+U+rVV10 was typically a third of HSE06's.", "The ground state leaves out spin–orbit coupling, which is strong on Rh, and can change or remove the moments, and with them the order and any gap."], "on_the_method": {"known_error": "We have no test on magnets or on bands as narrow as its electrons' and holes', whose masses depend strongly on the functional and the U, and whose real carriers often hop as small polarons."}}, "run_times": {"this_property": ["r²SCAN+U+rVV10 single point with band energies, 5 runs (30 atoms, 128 k-points, spin-polarised): from 33 s (bands at 1 k-point) to 96 s (bands at 320 k-points) on 16 vCPUs (AMD EPYC), summing to 5.8 min.", "BoltzTraP2, band interpolation and Boltzmann transport (30 atoms, 14 bands, 248 irreducible k-points): 6 s on 4 vCPUs (Intel Xeon).", "Together these used 93 vCPU-minutes."]}}